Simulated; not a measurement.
{"formula": "BaIrF6", "space_group": "R-3", "property": "effective masses", "method": {"name": "r²SCAN without spin–orbit coupling or phonons, as the bare bands' conductivity masses, averaged over each edge's carriers at 300 K", "program": "The DFT code and BoltzTraP2 26.3.1"}, "notes": ["A carrier's mass is the harmonic mean over directions.", "The distance to the next band is the least at one k-point, among the states within 0.1 eV of the edge.", "The masses are averaged over magnetic domains.", "A density-of-states mass is that of one band with both spins which would hold as many carriers.", "Spin–orbit coupling on its heavy atoms can change the masses markedly.", "The moments are held in their order, which a real crystal may have lost at 300 K. Another order, even of nearly the same energy, can halve or double a heavy mass.", "Coordinates of k are in the reciprocal axes of the conventional cell.", "The remaining notes are on the crystal's structure and ground state.", "With spin–orbit coupling a gap in r²SCAN is usually too narrow, so it needn't be nearer the real one than the gap without.", "The magnetic orders were compared without spin–orbit coupling, which is strong on Ir, and can change which is lowest.", "r²SCAN can choose the wrong magnetic order, or give one to a crystal that really has none."], "caution": "Some of these results are doubtful; see the notes after them.", "values": {"electron_mass_mₑ": 29, "electron_masses_by_direction_mₑ": {"in the ab plane": 34, "along c": 23}, "electron_density_of_states_mass_mₑ": 13, "effective_density_of_conduction_states_at_300_K_per_cm3": 1.1e+21, "conduction_bottom_at": "zone-boundary point k = (0.5, 0.5, 0)", "distance_to_the_next_conduction_band_of_its_spin_eV": 2.81, "distance_to_the_conduction_bottom_of_the_other_spin_eV": 2.55, "hole_mass_mₑ": 22, "hole_masses_by_direction_mₑ": {"in the ab plane": 26, "along c": 18}, "hole_density_of_states_mass_mₑ": 19, "effective_density_of_valence_states_at_300_K_per_cm3": 2e+21, "valence_top_at": "zone-boundary point k = (0.5, 0, 0.5)", "distance_to_the_next_valence_band_of_its_spin_eV": 0.0, "distance_to_the_valence_top_of_the_other_spin_eV": 0.26}, "structure": {"cell": {"a": 7.387, "c": 7.267}, "sites": [["Ba", "3a", 0, 0, 0], ["Ir", "3b", 0, 0, 0.5], ["F", "18f", 0.068, 0.2318, 0.6664]], "relaxed_in": "r²SCAN", "starting_structure": "a measured one from the Crystallography Open Database"}, "ground_state": {"method": "r²SCAN", "program": "dft", "energy_above_hull_meV_per_atom": 0, "magnetic_order": "ferromagnetic", "kind_of_order_is_decided_in_this_method": false}, "notes_on_the_results": {"notes": ["The gap of these bands, 0.58 eV, is well under HSE06's, 2.15, so their edges may be other states than the real ones, or have other shapes.", "The remaining notes are on the crystal's structure and ground state.", "Learned potentials relaxed some other structures of this formula and put them higher, and DFT didn't calculate them, so one may still be lower.", "The magnetic order is undecided, since the lowest states are too close to rank with confidence.", "A distortion to a lower symmetry strains the crystal by up to 2.4% and shifts atoms by up to 0.02 Å, which is averaged out in the structure that is given.", "Without a U, the gap in r²SCAN of a compound with moments on an open d shell can be several times too narrow."], "on_the_method": {"known_error": "We have no test on magnets or on bands as narrow as its electrons' and holes', whose masses depend strongly on the functional, and whose real carriers often hop as small polarons."}}, "run_times": {"this_property": ["r²SCAN single point with band energies, 5 runs (8 atoms, 360 k-points, spin-polarised): from 22 s (bands at 1 k-point) to 49 s (bands at 272 k-points) on 16 vCPUs, summing to 3.2 min.", "BoltzTraP2, band interpolation and Boltzmann transport (8 atoms, 5 bands, 543 irreducible k-points): 4 s on 4 vCPUs (AMD EPYC).", "Together these used 51 vCPU-minutes."]}}